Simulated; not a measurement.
{"reaction": "[Co(H₂O)₆]³⁺ + H₃SiO₄⁻ ⇌ [Co(H₃SiO₄)(H₂O)₅]²⁺ + H₂O", "what": "Binding of H₃SiO₄⁻, to give Co(III) with 1 × silicate, at a net charge of +2", "ligand": {"name": "silicate", "as_a_neutral_molecule": "H₄SiO₄", "SMILES_without_its_movable_protons,_and_with_its_donors_numbered": "[O-:1][Si]([O-:2])([O-:3])[O-:4]"}, "about": "An equilibrium in water at 25 °C and infinite dilution, of the sort that decides what wet etches, cleans and polishes dissolve and keep in solution. A complex here has one central atom, and is given in its lowest form found, with whatever number of bound waters that has. Ions and ligands are crossed to fill series, so many of these species would really precipitate, polymerise or react further, or form too slowly to be seen, and none of that is considered.", "series": ["Binding of H₃SiO₄⁻, to give M(III) with 1 × silicate, at a net charge of +2", "Binding of L, with a charge of −1, to give Co(III) with 1 × L, at a net charge of +2", "Binding of H₃SiO₄⁻, to give Co(III) with n × silicate, at a net charge of +3 − n"], "method": {"solvent": "There are two models of the water, both inside a continuum. The fuller one gives each solute 12 explicit outer waters, beyond any that are bound to its centre. The other has no outer waters. The continuum has no hydrogen bonds, and hydrates small or highly charged ions too weakly, so without outer waters a reaction that neutralises charge is often too favourable by many powers of ten.", "structures": "The learned potential OrbMol-v2, with a cheap continuum and corrections from DFT, searched the number of bound waters, the donors, the protons' places, the shape and the conformation. The lowest forms were then relaxed in B3LYP-D4 by PySCF, in C-PCM water with SMD's radii, with def2-SVP on H to F, def2-TZVP on heavier atoms (less the main groups' f functions), and diffuse functions on N, chalcogens and halogens. They were ranked by their free energy in ωB97M-V, the main method, less 8 kJ/mol for each bound water, which is our estimate of its gain from outer waters. The lowest was given outer waters, as were any close second and any likely form with one or two more bound waters, which may last only among outer ones. The lowest of those was then taken, by that method and the potential's vibrations, or by DFT's own where those were in doubt. It's used in every method. The model with no outer waters uses the form from which that cluster was begun, which needn't be its own lowest. Except under its clusters, a species is described below as it is with no outer waters.", "outer_waters": "The learned potential searched about 250 arrangements of the outer waters on that form, and B3LYP-D4 relaxed the whole of the likeliest cluster in which the solute keeps its protons and ligands. Its vibrations are from one-sided differences of DFT's forces, less the potential's estimate of their anharmonic error. A solute X has the chemical potential of X(H₂O)₁₂, less that of (H₂O)₁₂ at a twelfth of the liquid's concentration. One minimum so stands for the liquid's many arrangements. Bound waters may come off as it relaxes, which leaves more than 12 outer ones, and those further ones are subtracted at water's own chemical potential. The solute's conformation isn't searched again among the waters, so it may keep an inner hydrogen bond that they would really open. A free ligand, or an ion with only water's ligands, usually has the mean of two or three independent searches. Any CCSD(T) value with outer waters is ωB97M-V's, plus what CCSD(T) changes in the reaction without them, in which each proton is for this counted as H₃O⁺ less H₂O. There is none if a species has another form among the waters.", "free_energies": "All methods share the terms for nuclear motion: a rigid rotor with B3LYP-D4's unscaled harmonic vibrations, from differences of its forces, with Grimme's free-rotor entropy for modes under about 100 cm⁻¹. Small imaginary wavenumbers, which waters' nearly free turns often give, count as real. The terms include the spin's multiplicity and the symmetry number, which for a complex and its clusters is that of its donors on the nearest ideal polyhedron, halved if it's chiral and its ligand isn't. A linear complex has the whole molecule's, if that is larger. Other forms, conformers and orbital degeneracy aren't counted. Solutes are at 1 mol/L, and water is the pure liquid.", "stand_ins": "So it searched again, with a closed-shell element standing in for the centre, for the forms of [Co(H₃SiO₄)(H₂O)₅]²⁺. DFT relaxed both results with the real element, and the second was taken if it was clearly lower or a new form.", "energies": "Final energies are single points by PySCF, in the def2-TZVPD basis with density fitting, in SMD's continuum of water at 25 °C, with SMD18's radii for Br and I and at least 2 Å for each metal. Elements past Kr have def2's scalar-relativistic core potentials, and there is no other relativity, no spin–orbit coupling and no counterpoise correction. The second continuum is C-PCM, with 1.2 times the van der Waals radii (1.32 Å for H, and at least 2.4 Å for metals) and no surface tensions. The values in a vacuum are on the same structures. There most ions with two or more negative charges don't bind their last electrons, which only the basis holds in. CCSD(T) is a composite estimate of its basis limit in a vacuum, with ωB97M-V's solvation energy added: Hartree–Fock in quadruple zeta, MP2's correlation extrapolated from triple and quadruple zeta (both by PySCF), and Psi4's DLPNO-CCSD(T) less its local MP2 in triple zeta, with its normal cut-offs, but for a tight one on pairs and looser ones on triples. The bases are jun-cc-pV(n+d)Z for H, B to F and Al to Cl, cc-pwCVnZ for the d block, and aug-cc-pwCVnZ less its highest diffuse shell for the heavier p block, with core potentials from Cu on. The d block's outer cores and the heavier p block's d shells are correlated, and other cores are frozen. On 14 small reactions of ours, the local approximation was 0.014 eV (0.6% of their mean size) from canonical CCSD(T) on average, and at most 0.04 eV (3%), and bound every complex a little too weakly.", "water": "With outer waters, a water molecule's chemical potential is the step from (H₂O)₁₂ to (H₂O)₁₃, by the means of about 16 searches of each. Without them, it's that of one molecule in the continuum, at 55.34 mol/L.", "properties": "Charges, spins and Wiberg's bond orders are of ωB97M-V's orbitals in SMD, in intrinsic atomic orbitals that are built on the free atoms' Hartree–Fock orbitals. The frontier levels are that calculation's too, where the lowest empty one is often a diffuse state, and the dipole is about the centre of mass.", "tests": "Of 464 species that were searched again with twice the starts, 13 came out over 14 kJ/mol lower with outer waters, which is 2.5 powers of ten in a constant, and 13 as much higher. The largest fall was 25 kJ/mol. Of 925 searches of outer waters on ions that had several, 1 ended over 25 kJ/mol above their middle one, or the lower of two. Such a stray is left out, but wouldn't be noticed in a complex with a ligand, which nearly always has only one. In 189 reactions with no outer waters, ωB97M-V/def2-QZVPPD was 2.9 kJ/mol from the main method on average (4.2% of their free energies' mean size). In 189 reactions with no outer waters, ωB97M-V by Psi4 was 0.9 kJ/mol from the main method on average (1.3% of their free energies' mean size).", "runs": "The runs below include those on rival forms, whose warnings needn't apply to the forms that are used."}, "results": [{"model": "with 12 outer waters", "equation": "[Co(H₂O)₆]³⁺ + H₃SiO₄⁻ ⇌ [Co(H₃SiO₄)(H₂O)₅]²⁺ + H₂O", "known_error": "Against 553 binding constants that were measured, or follow from measured constants, ωB97M-V's values with 12 outer waters were 2.5 powers of ten off on average (50% of their mean size), with a mean error of +1.8. The other methods' average misses were: PBE0-D3(BJ) 3.3, r²SCAN-D4 2.9, CCSD(T) 2.5 (on 131). Between like-charged cases that differ only in the ion or the ligand, the 2741 changes were off by 67% of their measured mean size, and 92% of the 1754 of a power of ten or more had the right sign. Within one oxidation state, the 2708 changes were off by 67% of their measured mean size, and 92% of the 1736 of a power of ten or more had the right sign. The check of ωB97M-V, whose marks were 2 powers of ten, 50% and 85%, was missed. For the 270 with a ligand that we class, like this one, as binding by one donor, the mean error was +0.3, with a standard deviation of 1.9. For the 51 with this case's charges, the mean error was +0.3, with a standard deviation of 2.1. For the 2 with this ion, the mean error was +4.0. For the 5 with this ligand, the mean error was −0.6, with a standard deviation of 1.7.", "scatter": "Independent searches of one solute's outer waters scatter by about 6 kJ/mol, which here is a standard deviation of about 1.3 in the value.", "log₁₀ K of binding": {"ωB97M-V": 6.4, "PBE0-D3(BJ)": 6.0, "r²SCAN-D4": 5.5, "CCSD(T)": 8.1}, "agreement": "The 4 methods agree in sign, and span 2.6, or 41% of ωB97M-V's value. They share the structures and the model of the water, whose errors aren't in that spread."}, {"model": "with no outer waters", "equation": "[Co(H₂O)₆]³⁺ + H₃SiO₄⁻ ⇌ [Co(H₃SiO₄)(H₂O)₅]²⁺ + H₂O", "known_error": "Against 553 binding constants that were measured, or follow from measured constants, ωB97M-V's values with no outer waters were 9.3 powers of ten off on average (185% of their mean size), with a mean error of +9.3. The other methods' average misses were: PBE0-D3(BJ) 10.0, r²SCAN-D4 10.1, LC-ωPBE-D3(BJ) 10.4, CCSD(T) 9.1 (on 188). Between like-charged cases that differ only in the ion or the ligand, the 2741 changes were off by 121% of their measured mean size, and 93% of the 1754 of a power of ten or more had the right sign. Within one oxidation state, the 2708 changes were off by 120% of their measured mean size, and 93% of the 1736 of a power of ten or more had the right sign. The check of ωB97M-V, whose marks were 2 powers of ten, 50% and 85%, was missed. For the 270 with a ligand that we class, like this one, as binding by one donor, the mean error was +6.9, with a standard deviation of 5.1. For the 51 with this case's charges, the mean error was +10.5, with a standard deviation of 5.4. For the 2 with this ion, the mean error was +27.5. For the 5 with this ligand, the mean error was +8.7, with a standard deviation of 4.0.", "log₁₀ K of binding": {"ωB97M-V": 20.5, "PBE0-D3(BJ)": 21.7, "r²SCAN-D4": 21.9, "LC-ωPBE-D3(BJ)": 21.2, "CCSD(T)": 22.2}, "agreement": "The 5 methods agree in sign, and span 1.7, or 8% of ωB97M-V's value. They share the structures and the model of the water, whose errors aren't in that spread.", "in_another_continuum": {"ωB97M-V in C-PCM": 34.3}}], "free_energy's_parts_kJ_per_mol": {"ωB97M-V energy in a vacuum": -1580.6, "ωB97M-V SMD solvation": 1446.2, "B3LYP-D4 nuclear motion, with spin and symmetry": 17.5, "total with no outer waters": -116.8, "ωB97M-V change to the model with outer waters": 80.3, "total with 12 outer waters": -36.6}, "species": [{"species": "[Co(H₂O)₆]³⁺", "spin": "singlet", "spins_tried": ["singlet", "quintet"], "coordination_number": 6, "shape": "octahedral", "bonds_to_the_centre": [{"donor": "H₂O", "B3LYP-D4_lengths_Å": [1.91, 1.91, 1.911, 1.911, 1.911, 1.911], "ωB97M-V_bond_orders": [0.37, 0.37, 0.37, 0.37, 0.37, 0.36]}], "ωB97M-V_charges_e": {"Co": 1.54, "H₂O, on average": 0.24}, "most_positive_proton": {"on": "O", "ωB97M-V_charge_e": 0.46, "B3LYP-D4_bond_length_Å": 0.976}, "ωB97M-V_levels_eV": {"highest filled": -13.419, "lowest empty": -1.628}, "ωB97M-V_dipole_D": 0.04, "ωB97M-V_SMD_solvation_energy_kJ_per_mol": -2060.3, "CCSD_T1_diagnostic": 0.0243, "B3LYP-D4_zero_point_energy_kJ_per_mol": 414.8, "B3LYP-D4_symmetric_stretch_of_the_bonds_to_the_centre_cm⁻¹": 479, "symmetry_number": 24, "searched": {"relaxations by the learned potential": 660, "constitutions ranked by DFT": 13, "forms that DFT began to relax": 17}, "other_forms": [{"form": "[Co(H₂O)₆]³⁺", "spin": "quintet", "shape": "octahedral", "donors": {"H₂O": 6}, "free_energy_above_it_with_no_outer_waters_kJ_per_mol": {"ωB97M-V": 48.0, "PBE0-D3(BJ)": 7.3, "r²SCAN-D4": 40.2, "LC-ωPBE-D3(BJ)": 44.9}}], "its_clusters_with_outer_waters": [{"hydrogen_bonds_given_to_the_outer_waters": 12, "hydrogen_bonds_taken_from_them": 1, "ωB97M-V_charge_on_them_e": 1.0, "B3LYP-D4_bonds_to_the_centre_Å": {"H₂O": [1.903, 1.908, 1.917, 1.922, 1.932, 1.935]}, "ωB97M-V_chemical_potential_less_that_with_no_outer_waters_kJ_per_mol": -106.9}, {"hydrogen_bonds_given_to_the_outer_waters": 12, "hydrogen_bonds_taken_from_them": 2, "ωB97M-V_charge_on_them_e": 1.0, "B3LYP-D4_bonds_to_the_centre_Å": {"H₂O": [1.906, 1.911, 1.916, 1.928, 1.935, 1.939]}, "ωB97M-V_chemical_potential_less_that_with_no_outer_waters_kJ_per_mol": -105.2}, {"hydrogen_bonds_given_to_the_outer_waters": 12, "hydrogen_bonds_taken_from_them": 0, "ωB97M-V_charge_on_them_e": 1.06, "B3LYP-D4_bonds_to_the_centre_Å": {"H₂O": [1.906, 1.91, 1.916, 1.918, 1.925, 1.927]}, "ωB97M-V_chemical_potential_less_that_with_no_outer_waters_kJ_per_mol": -120.7}]}, {"species": "H₃SiO₄⁻", "spin": "singlet", "the_ligands'_movable_protons_are_on": {"O": 3}, "most_positive_proton": {"on": "O", "ωB97M-V_charge_e": 0.409, "B3LYP-D4_bond_length_Å": 0.968}, "ωB97M-V_most_negative_donor's_charge_e": -1.24, "ωB97M-V_levels_eV": {"highest filled": -9.673, "lowest empty": 0.75}, "ωB97M-V_dipole_D": 2.56, "ωB97M-V_SMD_solvation_energy_kJ_per_mol": -328.1, "CCSD_T1_diagnostic": 0.0133, "B3LYP-D4_zero_point_energy_kJ_per_mol": 118.1, "symmetry_number": 3, "searched": {"relaxations by the learned potential": 176, "constitutions ranked by DFT": 1, "forms that DFT began to relax": 5}, "its_clusters_with_outer_waters": [{"hydrogen_bonds_given_to_the_outer_waters": 3, "hydrogen_bonds_taken_from_them": 6, "ωB97M-V_charge_on_them_e": -0.26, "ωB97M-V_chemical_potential_less_that_with_no_outer_waters_kJ_per_mol": -28.3}, {"hydrogen_bonds_given_to_the_outer_waters": 3, "hydrogen_bonds_taken_from_them": 6, "ωB97M-V_charge_on_them_e": -0.26, "ωB97M-V_chemical_potential_less_that_with_no_outer_waters_kJ_per_mol": -24.0}, {"hydrogen_bonds_given_to_the_outer_waters": 3, "hydrogen_bonds_taken_from_them": 6, "ωB97M-V_charge_on_them_e": -0.25, "ωB97M-V_chemical_potential_less_that_with_no_outer_waters_kJ_per_mol": -29.5}]}, {"species": "[Co(H₃SiO₄)(H₂O)₅]²⁺", "spin": "singlet", "spins_tried": ["singlet", "quintet"], "coordination_number": 6, "shape": "octahedral", "opposite_each_other": ["H₂O and H₂O", "H₂O and H₂O", "H₂O and O of H₃SiO₄"], "bonds_to_the_centre": [{"donor": "O of H₃SiO₄", "B3LYP-D4_lengths_Å": [1.858], "ωB97M-V_bond_orders": [0.49]}, {"donor": "H₂O", "B3LYP-D4_lengths_Å": [1.921, 1.922, 1.924, 1.926, 1.954], "ωB97M-V_bond_orders": [0.36, 0.36, 0.34, 0.35, 0.28]}], "ωB97M-V_charges_e": {"Co": 1.51, "H₃SiO₄": -0.48, "H₂O, on average": 0.19}, "the_ligands'_movable_protons_are_on": {"O": 3}, "most_positive_proton": {"on": "O", "ωB97M-V_charge_e": 0.453, "B3LYP-D4_bond_length_Å": 0.975}, "ωB97M-V_levels_eV": {"highest filled": -11.397, "lowest empty": -0.982}, "ωB97M-V_dipole_D": 10.07, "ωB97M-V_SMD_solvation_energy_kJ_per_mol": -911.4, "CCSD_T1_diagnostic": 0.0243, "B3LYP-D4_zero_point_energy_kJ_per_mol": 472.2, "symmetry_number": 4, "searched": {"relaxations by the learned potential": 1540, "constitutions ranked by DFT": 69, "forms that DFT began to relax": 19}, "other_forms": [{"form": "[Co(H₃SiO₄)(H₂O)₅]²⁺", "spin": "quintet", "shape": "octahedral", "donors": {"O of H₃SiO₄": 1, "H₂O": 5}, "the_ligands'_movable_protons_are_on": {"O": 3}, "free_energy_above_it_with_no_outer_waters_kJ_per_mol": {"ωB97M-V": 7.7, "PBE0-D3(BJ)": -29.1, "r²SCAN-D4": -0.1, "LC-ωPBE-D3(BJ)": 3.3}}], "B3LYP-D4_harmonic_wavenumbers_cm⁻¹": "57 87 118 138 164 173 195 197 205 215 230 234 241 260 270 273 284 300 309 339 350 388 397 407 420 430 436 463 500 502 551 634 669 694 760 774 783 794 805 812 814 834 867 870 931 1012 1015 1039 1576 1596 1608 1610 1621 3218 3245 3678 3686 3709 3735 3739 3751 3761 3776 3792 3797 3802", "B3LYP-D4_atoms_Å": "Co 0.000 0.000 0.000; O 0.293 0.973 1.556; Si 0.792 0.384 2.963; O -0.313 -0.780 3.369; O 2.269 -0.297 2.683; O 0.979 1.502 4.131; O -1.091 -1.317 0.877; O 1.073 1.302 -0.930; O -1.566 1.085 -0.267; O 1.559 -1.098 0.229; O -0.375 -0.873 -1.708; H -0.169 -1.385 4.114; H 2.733 -0.815 3.359; H 0.199 1.910 4.537; H -0.959 -1.282 1.866; H -2.037 -1.137 0.722; H 1.915 0.925 -1.247; H 1.320 1.991 -0.284; H -1.549 1.821 0.373; H -1.602 1.490 -1.154; H 2.021 -0.936 1.097; H 1.357 -2.050 0.194; H -0.650 -1.803 -1.614; H 0.386 -0.885 -2.318", "forms_compared_with_outer_waters": {"about": "Each is from its own search, and as DFT left it. Their free energies are by ωB97M-V and the learned potential's vibrations, and are unsure by about 10 kJ/mol. ", "forms": [{"form": "[Co(H₃SiO₄)(H₂O)₅]²⁺", "spin": "singlet", "shape": "octahedral", "donors": {"O of H₃SiO₄": 1, "H₂O": 5}, "the_ligands'_movable_protons_are_on": {"O": 3}, "free_energy_kJ_per_mol": 0}, {"form": "[Co(H₃SiO₄)(H₂O)₅]²⁺", "spin": "quintet", "shape": "octahedral", "donors": {"O of H₃SiO₄": 1, "H₂O": 5}, "the_ligands'_movable_protons_are_on": {"O": 3}, "free_energy_kJ_per_mol": 25}]}, "its_clusters_with_outer_waters": [{"hydrogen_bonds_given_to_the_outer_waters": 11, "hydrogen_bonds_taken_from_them": 3, "ωB97M-V_charge_on_them_e": 0.83, "B3LYP-D4_bonds_to_the_centre_Å": {"O of H₃SiO₄": [1.855], "H₂O": [1.922, 1.936, 1.936, 1.938, 1.955]}, "ωB97M-V_chemical_potential_less_that_with_no_outer_waters_kJ_per_mol": -67.0}], "the_first_cluster's_B3LYP-D4_atoms_Å": "Co 0.000 0.000 0.000; O 0.415 0.689 1.671; Si 0.679 -0.128 3.026; O -0.673 -1.016 3.327; O 1.907 -1.217 2.873; O 1.058 0.942 4.213; O -1.441 -1.073 0.720; O 1.463 1.037 -0.729; O -1.183 1.492 -0.259; O 1.185 -1.520 0.209; O -0.507 -0.687 -1.758; H -0.654 -1.770 3.974; H 2.814 -0.851 2.661; H 0.444 1.729 4.254; H -1.329 -1.165 1.702; H -2.332 -0.636 0.580; H 2.305 0.496 -0.751; H 1.676 1.804 -0.117; H -0.954 2.255 0.345; H -1.198 1.858 -1.200; H 1.503 -1.656 1.134; H 0.741 -2.350 -0.108; H -0.609 -1.663 -1.679; H 0.172 -0.563 -2.490; O -1.307 2.542 -2.661; H -1.830 1.994 -3.267; H -0.386 2.515 -3.013; O 1.345 2.233 -3.237; H 1.999 2.924 -3.418; H 1.500 1.936 -2.312; O 1.236 -0.454 -3.738; H 1.367 0.520 -3.798; H 0.830 -0.712 -4.580; O 3.715 -0.374 -0.634; H 4.384 -0.297 -1.333; H 3.380 -1.285 -0.686; O -0.653 2.999 4.048; H -0.431 3.801 4.544; H -0.630 3.264 3.098; O 2.100 3.137 0.783; H 2.657 3.798 0.345; H 2.564 2.896 1.627; O -0.526 3.559 1.323; H 0.447 3.557 1.134; H -0.854 4.421 1.024; O -0.232 -3.373 -1.092; H 0.220 -3.989 -1.689; H -0.927 -3.892 -0.657; O 4.236 -0.119 2.145; H 4.148 -0.129 1.168; H 4.055 0.807 2.419; O -0.596 -3.018 5.112; H -1.467 -3.391 5.322; H -0.072 -3.776 4.805; O 3.257 2.317 3.105; H 3.731 2.943 3.673; H 2.543 1.928 3.660; O -3.663 0.316 0.334; H -3.066 1.015 -0.002; H -4.203 0.051 -0.428"}], "run_times": ["a search by a learned potential (OrbMol-v2, with a cheap continuum), with single points by B3LYP-D4 in C-PCM water in PySCF, 5 runs (3 to 22 atoms): 18 to 264 s each on 8 vCPUs (AMD EPYC, Intel Xeon).", "relaxation of the likeliest forms by B3LYP-D4 in C-PCM water, in PySCF, 5 runs (19 to 24 atoms): 275 to 1,758 s each on 8 vCPUs (AMD EPYC, Intel Xeon).", "a search by a learned potential (OrbMol-v2, with a cheap continuum), with single points and forces by B3LYP-D4 in C-PCM water in PySCF, 2 runs (19 to 22 atoms): 164 to 207 s each on 8 vCPUs (AMD EPYC, Intel Xeon).", "relaxation of the likeliest forms by B3LYP-D4 in C-PCM water, in PySCF, 2 runs (3 to 8 atoms): 17 to 177 s each on 4 vCPUs (AMD EPYC).", "vibrations by B3LYP-D4 in C-PCM water, in PySCF, 2 runs (3 to 8 atoms): 5 to 91 s each on 4 vCPUs (AMD EPYC).", "def2-TZVPD single points in PySCF, in four functionals in SMD water, and in ωB97M-V also in C-PCM and a vacuum, 20 runs (3 to 24 atoms): 11 to 1,732 s each on 4 vCPUs (AMD EPYC, Intel Xeon).", "vibrations by B3LYP-D4 in C-PCM water, in PySCF, 4 runs (19 to 24 atoms): 277 to 1,216 s each on 16 vCPUs (AMD EPYC).", "a search of outer waters by a learned potential (OrbMol-v2, with a cheap continuum), 8 runs (44 to 60 atoms): 609 to 1,279 s each on 32 vCPUs (AMD EPYC).", "relaxation with outer waters by B3LYP-D4 in C-PCM water, in PySCF, 6 runs (44 to 55 atoms): 348 to 1,268 s each on 16 vCPUs (AMD EPYC, Intel Xeon).", "vibrations with outer waters by B3LYP-D4 in C-PCM water, in PySCF, 12 runs (44 to 60 atoms): 1,371 to 3,533 s each on 32 vCPUs (AMD EPYC, Intel Xeon).", "def2-TZVPD single points in PySCF, in three functionals in SMD water, 6 runs (44 to 55 atoms): 546 to 1,646 s each on 16 vCPUs (AMD EPYC, Intel Xeon).", "a search by a learned potential (OrbMol-v2, with a cheap continuum), with single points by B3LYP-D4 in C-PCM water in PySCF, 2 runs (24 to 27 atoms): 348 to 708 s each on 16 vCPUs (AMD EPYC).", "a search by a learned potential (OrbMol-v2, with a cheap continuum), with single points and forces by B3LYP-D4 in C-PCM water in PySCF, 4 runs (24 to 27 atoms): 312 to 1,076 s each on 16 vCPUs (AMD EPYC, Intel Xeon).", "a search by a learned potential (OrbMol-v2, with a cheap continuum and a closed-shell stand-in for the centre), with single points and forces by B3LYP-D4 in C-PCM water in PySCF (24 atoms): 508 s on 16 vCPUs (AMD EPYC).", "relaxation of the likeliest forms by B3LYP-D4 in C-PCM water, in PySCF (24 atoms): 1,740 s on 16 vCPUs (AMD EPYC).", "relaxation with outer waters by B3LYP-D4 in C-PCM water, in PySCF, 2 runs (60 atoms): 1,423 to 4,529 s each on 32 vCPUs (AMD EPYC).", "def2-TZVPD single points in PySCF, in three functionals in SMD water, 2 runs (60 atoms): 1,372 to 1,950 s each on 32 vCPUs (AMD EPYC, Intel Xeon)."]}